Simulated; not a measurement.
{"formula": "NbSiAs", "space_group": "P4/nmm", "property": "relaxed structure and formation energy", "method": {"name": "r²SCAN", "program": "dft", "known_error": "On compounds other than oxides and halides in our tests, it missed measured formation enthalpies by 0.06 eV per atom and volumes by 1.6% on average. Its competing phases and elements may have used any of our builds. Put on one zero, their energies agreed within 0.13 meV per atom in nine of ten, but about one magnetic run in fifty ended in another state."}, "notes": ["A learned potential took the relaxation's first steps, and DFT finished it. No distortion of lower symmetry was looked for, except any that an order of spins or orbitals brings, so the crystal may be unstable against one.", "The hull is built from a list of measured and predicted phases of these elements, in the same method. Most of those were relaxed by a learned potential and then loosely by DFT, which in a few left the potential's cell as it was.", "In our tests the cohesive energies of 22 transition metals missed by 0.4 eV per atom on average, and a compound carries its elements' errors in proportion.", "The states at the Fermi level are averaged over about 0.1 eV.", "The formation energy is relative to bcc Nb, diamond Si and black As (not its usual form).", "Our list of phases has no other structure of this formula, so none was compared."], "structure": {"origin_choice": 2, "cell": {"a": 3.503, "c": 7.922}, "sites": [["Nb", "2c", 0.25, 0.25, 0.2542], ["Si", "2a", 0.75, 0.25, 0], ["As", "2c", 0.25, 0.25, 0.6134]], "relaxed_in": "r²SCAN", "before_relaxation": {"source": "a measured one from the Crystallography Open Database", "space_group": "P4/nmm", "origin_choice": 2, "cell": {"a": 3.491, "c": 7.899}, "sites": [["Nb", "2c", 0.25, 0.25, 0.2558], ["Si", "2a", 0.75, 0.25, 0], ["As", "2c", 0.25, 0.25, 0.6117]]}}, "values": {"formation_energy_eV_per_atom": -0.644, "energy_above_hull_meV_per_atom": 0, "cohesive_energy_eV_per_atom": 5.3, "band_gap_eV": 0.0, "states_at_fermi_level_per_eV_per_atom": 0.17, "unenhanced_sommerfeld_coefficient_mJ_per_K2_per_mol_of_atoms": 0.41, "density_g_per_cm3": 6.69, "volume_Å3_per_atom": 16.2, "magnetic_order": "none", "dimensions_of_bonding": 3, "is_polar": false, "nearest_neighbours_Å": {"Si–Si": 2.48, "Nb–Si": 2.67, "Nb–As": 2.69}, "neighbours": {"Nb": "4 Si at 2.67 Å, 5 As (4 at 2.69 and 1 at 2.85 Å) and 4 Nb at 3.50 Å", "Si": "4 Si at 2.48 Å and 4 Nb at 2.67 Å", "As": "5 Nb (4 at 2.69 and 1 at 2.85 Å) and 4 As at 3.06 Å"}, "lowest_mixture_of_other_formulas": [{"formula": "NbAs2", "space_group": "C2/m", "share_of_atoms": 0.5, "formation_energy_eV_per_atom": -0.608, "structure_is_from": "the Materials Project"}, {"formula": "NbSi2", "space_group": "P6_422", "share_of_atoms": 0.5, "formation_energy_eV_per_atom": -0.535, "structure_is_from": "the Materials Project"}], "energy_above_that_mixture_meV_per_atom": -73}, "measured": ["Measured at an unlisted temperature: a = 3.491 Å and c = 7.899 Å (Johnson and Jeitschko, Journal of Solid State Chemistry 6, 306, 1973; COD 1527598). The relaxed volume is 1.0% larger. In the measured cell, the relaxed fractional coordinates put every atom within 0.02 Å of its measured place.", "The measured superconducting critical temperature is 8.2 K (Ryu et al., Europhysics Letters (EPL), 2012).", "Measured: band gap 0 eV (PbFCl type, a metal, no gap).", "Measured: volume 16.04 Å³/atom (diffraction)."], "notes_on_the_results": {"notes": ["Through its 5 As, Nb shares edges with 8 Nb, and corners with 4 Nb (Nb–As–Nb 134°). That count leaves out Si.", "The relaxed crystal is itself among the listed phases, one from the Materials Project, and the Materials Project or the COD lists a sample in its space group.", "No lower state came from starting with parallel spins.", "Its electrons could fill whole bands, but these overlap the next by at least 0.70 eV."]}, "run_times": {"relaxation_and_ground_state": ["r²SCAN single point, 5 runs (6 atoms): from 5 s (294 k-points, light settings) to 14 s (294 k-points, spin-polarised, light settings) on 4 vCPUs, summing to 44 s.", "r²SCAN relaxation, 2 runs (6 atoms): 10 s (384 k-points, 6 steps) and 10 s (968 k-points, 4 steps) on 4 vCPUs (Intel Xeon 6975P-C).", "r²SCAN single point with band energies, 4 runs (6 atoms, 432 k-points): from 4 s (bands at 21 k-points) to 20 s (bands at 214 k-points) on 4 vCPUs, summing to 48 s.", "Together these used 7.5 vCPU-minutes."]}}